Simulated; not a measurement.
{"formula": "Ca2CoO4", "space_group": "P2_1/c", "property": "effective masses", "method": {"name": "r²SCAN+U without spin–orbit coupling or phonons, as the bare bands' conductivity masses, averaged over each edge's carriers at 300 K", "program": "The DFT code and BoltzTraP2 26.3.1"}, "notes": ["A carrier's mass is the harmonic mean over directions.", "The distance to the next band is the least at one k-point, among the states within 0.1 eV of the edge.", "The moments are held in their order, which a real crystal may have lost at 300 K. Another order, even of nearly the same energy, can halve or double a heavy mass.", "Values are capped at 50 mₑ. A heavier mass is only rough, and the interpolation's noise can make it far too light.", "These masses can depend strongly on the U, and with the same U two codes differed by a quarter in one of our tests. Real carriers in such a crystal may hop as small polarons, which are left out.", "The remaining notes are on the crystal's structure and ground state.", "In our tests on oxides, the gap in r²SCAN with a U missed measured ones by 0.5 eV on average, and was about as often too wide as too narrow.", "r²SCAN+U can choose the wrong magnetic order, or give one to a crystal that really has none."], "caution": "Some of these results are doubtful; see the notes after them.", "structure": {"cell": {"a": 5.667, "b": 6.899, "c": 10.365, "beta": 115.63}, "sites": [["Ca", "4e", 0.0041, -0.0021, 0.2992], ["Ca", "4e", 0.2835, 0.6467, 0.564], ["Co", "4e", 0.3597, 0.2185, 0.5832], ["O", "4e", 0.1344, 0.1547, 0.1351], ["O", "4e", 0.2603, 0.5246, 0.0522], ["O", "4e", 0.2932, 0.1562, 0.9187], ["O", "4e", 0.3026, 0.7403, 0.7928]], "relaxed_in": "r²SCAN+U (U = 2.3 eV on Co)", "starting_structure": "a guess, made by putting other elements into another crystal's structure, and relaxing or resizing it with learned potentials"}, "values": {"electron_mass_mₑ": 46, "electron_masses_by_direction_mₑ": {"along b": 25, "at 26° from the normal to the bc plane": 47, "at 4° from [10−1]": "over 50"}, "electron_density_of_states_mass_mₑ": 19, "effective_density_of_conduction_states_at_300_K_per_cm3": 2.1e+21, "distance_to_the_next_conduction_band_of_its_spin_eV": 0.0, "hole_mass_mₑ": 10, "hole_masses_by_direction_mₑ": {"at 23° from the normal to the bc plane": 5.7, "along b": 15, "along [10−1]": 19}, "hole_density_of_states_mass_mₑ": 8.5, "effective_density_of_valence_states_at_300_K_per_cm3": 6.2e+20, "distance_to_the_next_valence_band_of_its_spin_eV": 0.0}, "ground_state": {"method": "r²SCAN+U", "program": "dft", "energy_above_hull_meV_per_atom": 69, "magnetic_order": "antiferromagnetic"}, "notes_on_the_results": {"notes": ["Electrons: 25.3 mₑ along b, 47.3 at 26° from the normal to the bc plane and 200 at 4° from [10−1], with a harmonic mean of 45.7. Their density-of-states mass, with all bands and valleys, is 19.1 mₑ. At the edge's own wavevector, the next band of its spin lies 0.04 eV higher. Among the states within 0.1 eV of the edge, that vertical distance falls to zero.", "The gap of these bands, 1.77 eV, is well under HSE06's, 3.03, but HSE06 can overstate the gaps of such compounds, so either may be the nearer.", "The magnetic cell is twice as large as the crystal's primitive cell. That folds the bands, so the next band can be the same one, brought from another wavevector.", "The remaining notes are on the crystal's structure and ground state.", "Another structure of this formula, one built by analogy with a form of Ca₂MnO₄, in space group I4_1/acd, lies 19 meV per atom below the crystal.", "A non-collinear magnetic order, of which none was calculated, is likely to be lower."], "on_the_method": {"known_error": "We have no test on magnets or on bands as narrow as its electrons' and holes', whose masses depend strongly on the functional and the U, and whose real carriers often hop as small polarons."}}, "run_times": {"this_property": ["r²SCAN+U single point with band energies, 8 runs (56 atoms, 60 k-points, spin-polarised): from 40 s (bands at 1 k-point) to 4.5 min (bands at 160 k-points) on 16 vCPUs, summing to 25 min.", "BoltzTraP2, band interpolation and Boltzmann transport (56 atoms, 46 bands, 221 irreducible k-points): 8 s on 4 vCPUs (Intel Xeon).", "Together these used 6.7 vCPU-hours."]}}